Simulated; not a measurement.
{"material": "amorphous B₆₃Si₃₇ oxide", "family": "silicate glasses and oxynitrides", "design": {"base": "B", "second": "Si", "second_percent": 37, "third": null, "third_percent": 0, "fourth": null, "fourth_percent": 0, "nitrogen": 0}, "nominal_atomic_percent": {"B": 23.46, "O": 62.76, "Si": 13.78}, "method": "The learned potential PET-MAD-S 1.6 cooled 6 melts of about 102 atoms (starting temperature 4300 to 4500 K) at 120 K/ps, with its pressure corrected to DFT's, to 45% of their starting temperature, and then to 300 K in a few ps. r²SCAN+rVV10 then relaxed each glass's atoms and volume at 0 K. Springs kept the hot anions from pairing. So fast a quench leaves more disorder than a real glass has, and the composition may really crystallise or unmix. VASP then calculated the cells in r²SCAN+rVV10 at one k-point, without spin. A cell counts as relaxed if no force is over 0.15 eV/Å. A learned potential proposes how the ions follow a strain or a field, and directions in which it slides are pinned. That can leave one cell's modulus a fifth too high. The moduli are Voigt's averages, an upper bound. Neighbours are counted within 1.32 times the cation's usual distance to its three nearest anions, and their means are over the cations. The mean bond length averages each kind of bond's median. The formation energy is from the elements' crystals and molecules, whose runs had their own cutoff and k-meshes, with no correction. The electrons' responses are plain r²SCAN's. The spectrum is of independent electrons on a finer mesh, with the empty bands raised by HSE06's shift. Tauc's line is fitted where α is 30,000 to 200,000 per cm, and no gap is given where it ends well below the cells' lowest transitions. The index is at 633 nm, from ε∞ in a finite field, with that spectrum's dispersion.", "check_against_measurements": {"summary": "Against measurements on dense films and bulk glasses of oxides and oxynitrides, this method's mean error, and its root-mean-square error in a change, were: density 1% low and 5% (45 cases); Young's modulus 18% low and 21% (29 cases); index 1% high and 3% (34 cases); dielectric constant κ 3% low and 37% (76 cases); Tauc gap 13% low and 23% (31 cases, and 1 with no value). Over amorphous materials of all sorts, they were 1% high and 2% for 50 bond lengths, and 1% high and 13% for 53 coordination numbers. No formation energy or thermal conductivity was compared.", "properties": {"density": {"bar": "met", "least_change_taken_as_resolved": "12%"}, "Young's modulus": {"bar": "missed, with an error in a change of 21% (23% among films), against a bar of 11% and 64% for predicting no change", "least_change_taken_as_resolved": "26%"}, "refractive index": {"bar": "missed, with an error in a change of 4.1% among films, against a bar of 3.5% and 19% for predicting no change", "least_change_taken_as_resolved": "7%"}, "dielectric constant κ": {"bar": "missed, with an error in a change of 37% (45% among films), against a bar of 15% and 90% for predicting no change", "least_change_taken_as_resolved": "57%"}, "Tauc gap": {"bar": "missed, with an error in a change of 23%, against a bar of 9% and 39% for predicting no change", "least_change_taken_as_resolved": "26%"}, "mean bond length": {"bar": "missed, with an error in a change of 2.7% among films, against a bar of 2% and 22% for predicting no change", "least_change_taken_as_resolved": "4%"}, "mean coordination number": {"bar": "missed, with an error in a change of 13% (15% among films), against a bar of 10% and 69% for predicting no change", "least_change_taken_as_resolved": "17%"}}}, "density_g_per_cm3": {"mean": 2.025, "standard_error": 0.033, "cells": 6}, "youngs_modulus_gpa": {"mean": 34.07, "standard_error": 1.753, "cells": 6}, "refractive_index": {"mean": 1.478, "standard_error": 0.005, "cells": 4}, "static_dielectric_constant": {"mean": 3.825, "standard_error": 0.213, "cells": 4}, "tauc_gap_ev": {"mean": 8.201, "standard_error": 0.092, "cells": 4}, "mean_coordination": {"mean": 3.368, "standard_error": 0.007, "cells": 6}, "mean_bond_length_angstrom": {"mean": 1.478, "standard_error": 0.001, "cells": 6}, "formation_energy_ev_per_atom": {"mean": -2.697, "standard_error": 0.006, "cells": 6}, "reuss_lower_bound_on_youngs_modulus_gpa": 24.281, "neighbours": {"B": {"O": {"number": 3.0, "median_distance_angstrom": 1.368}}, "O": {"B": {"number": 1.125, "median_distance_angstrom": 1.368}, "Si": {"number": 0.875, "median_distance_angstrom": 1.618}}, "Si": {"O": {"number": 4.0, "median_distance_angstrom": 1.618}}}, "spectrum": {"note": "Near and below the gap it includes the defect states that so fast a quench leaves.", "photon_energy_ev": [7.2, 7.7, 8.2, 8.7, 9.2, 9.7, 10.2, 10.7, 11.2], "epsilon_2": [0.003, 0.007, 0.026, 0.157, 0.617, 1.219, 1.741, 1.922, 1.93]}, "notes_on_the_results": {"remarks": ["HSE06's highest filled and lowest empty levels at Γ, which may be a defect's, lie 7.61, 7.62, 7.55, 6.70 eV apart in the cells. It puts the six levels on each side of the gap 1.16 eV further apart, on average, than r²SCAN does.", "Tauc's line is fitted to the cells' mean r²SCAN spectrum of independent electrons, raised by that much, where α is 30,000 to 200,000 cm⁻¹. α first reaches 10,000 cm⁻¹ at 8.35 eV and 100,000 cm⁻¹ at 9.00 eV.", "The cells' own indices are 1.477, 1.489, 1.465, 1.482, and those cells' mean density is 2.070 g/cm³."]}, "run_times": ["melt and quench on the learned potential PET-MAD-S 1.6 (with VASP's single points, to correct its pressure), 6 runs (102 atoms): 6,067 to 10,368 s each on 4 vCPUs (AMD EPYC).", "r²SCAN+rVV10 relaxation in VASP, 6 runs (102 atoms): 245 to 566 s each on 16 vCPUs (AMD EPYC, Intel Xeon).", "r²SCAN response to a field in VASP, 4 runs (102 atoms): 798 to 1,749 s each on 16 vCPUs (AMD EPYC, Intel Xeon).", "r²SCAN response to a field in VASP (again, by damped steps, as the Born charges had missed their sum rule), 2 runs (102 atoms): 1,134 to 2,321 s each on 16 vCPUs (AMD EPYC).", "r²SCAN+rVV10 force constants in VASP, 4 runs (102 atoms): 240 to 731 s each on 16 vCPUs (AMD EPYC, Intel Xeon).", "r²SCAN+rVV10 elastic constants in VASP, 6 runs (102 atoms): 627 to 1,290 s each on 16 vCPUs (AMD EPYC, Intel Xeon).", "HSE06 levels in VASP, 4 runs (102 atoms): 131 to 182 s each on 16 vCPUs (Intel Xeon).", "r²SCAN optical spectrum in VASP, 4 runs (102 atoms): 382 to 547 s each on 16 vCPUs (AMD EPYC, Intel Xeon)."]}